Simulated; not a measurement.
{"formula": "Hf4C2AsTe", "space_group": "P-6m2", "property": "orbital make-up of the electronic states", "method": {"name": "r²SCAN, with Löwdin's projections of the states", "program": "our DFT code", "known_error": "In our tests on 61 crystals, our DFT code and VASP agreed within 0.05 eV on a centre and 1 point on a share nine times in ten, but another choice of orbitals often changes a share by 10 to 60% of itself, and typically moves a centre by 0.1 eV, or by 0.3 for an early metal's d and 0.7 for a metal's p."}, "notes": ["Our DFT code projects the states on free atoms' orbitals, made orthogonal by Löwdin's method, and our own script averages over energy, so counts and shares are approximate.", "A shell's centre is the mean energy of the middle 80% of its filled states, over all its element's atoms, and its marks are the means around their 10% and 90% points. Its count includes its share of the bonds, so a formally empty shell has one too.", "Energies are from the Fermi level, and states are counted down to −17 eV. A shell may have gaps between its marks, so its centre is a mean and needn't be a level. Weight in a distant band can pull a mark far out, and the centre too.", "Densities of states are of both spins, and are converged to about 5%, except beside narrow peaks and in dips. Those at the Fermi level are averaged over about 0.1 eV, so beside a steep edge they take in its tail.", "The rest of the states lies in shells that aren't named, such as most elements' outer s, or in no orbital, as between the atoms. Most metals' empty p shells aren't projected on, so their neighbours' counts and shares take in part of that weight.", "These states are calculated without spin–orbit coupling, which would split Hf 5d and Te 5p."], "structure": {"cell": {"a": 3.475, "c": 12.736}, "sites": [["Hf", "2g", 0, 0, 0.3325], ["Hf", "2h", "1/3", "2/3", 0.1445], ["C", "2i", "2/3", "1/3", 0.2402], ["As", "1a", 0, 0, 0], ["Te", "1d", "1/3", "2/3", 0.5]], "relaxed_in": "r²SCAN", "starting_structure": "a calculated one from the Open Quantum Materials Database"}, "values": {"filled_shells": {"Hf 5d": {"electrons_per_atom": 3.0, "centre_eV": null, "lower_mark_eV": null, "upper_mark_eV": -0.5}, "C 2p": {"electrons_per_atom": 3.4, "centre_eV": -3.49, "lower_mark_eV": -5.3, "upper_mark_eV": -2.4}, "As 4s": {"electrons_per_atom": 1.5, "centre_eV": -11.08, "lower_mark_eV": -12.3, "upper_mark_eV": -8.5}, "As 4p": {"electrons_per_atom": 3.8, "centre_eV": -3.0, "lower_mark_eV": -5.3, "upper_mark_eV": -0.8}, "Te 5s": {"electrons_per_atom": 1.6, "centre_eV": -12.62, "lower_mark_eV": -13.9, "upper_mark_eV": -9.1}, "Te 5p": {"electrons_per_atom": 4.3, "centre_eV": -4.29, "lower_mark_eV": -6.6, "upper_mark_eV": -1.5}}, "states_at_the_fermi_level_per_eV_per_atom": 0.29, "mean_states_per_eV_per_atom_in_ranges_from_the_fermi_level": {"−1.5 to 0 eV": 0.37, "−0.3 to 0 eV": 0.37, "0 to 0.3 eV": 0.21, "0 to 1.5 eV": 0.27}, "shares_at_the_fermi_level_percent": {"Hf 5d": 75, "As 4p": 8, "C 2p": 7, "Te 5p": 5, "Te 5s": 1, "the rest": 4}, "states_at_the_fermi_level_per_eV_per_atom_of_its_element": {"Hf 5d": 0.44, "C 2p": 0.077, "As 4s": 0.009, "As 4p": 0.19, "Te 5s": 0.019, "Te 5p": 0.12}}, "ground_state": {"method": "r²SCAN", "program": "our DFT code", "energy_above_hull_meV_per_atom": 48, "magnetic_order": "none"}, "notes_on_the_results": {"notes": ["Part of Hf 5d lies far down, among the s bands, which pull its lower mark down to −9.5 eV, and can pull its centre too, which comes out at −3.38 eV, so neither is given as a value.", "Within 1.5 eV of the Fermi level the density of states, per eV and atom and averaged over about 0.1 eV, is highest (0.55) at −0.45 eV. It stays above half of that from −0.93 to +0.03 eV. Within 1.5 eV of the Fermi level it is lowest (0.15) at +0.40 eV."]}, "run_times": {"this_property": ["Our DFT code, r²SCAN single point with density of states (8 atoms, 432 k-points, 2,904-point k-mesh for the density of states): 88 s on 4 vCPUs (AMD EPYC)."]}}